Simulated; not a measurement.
{"formula": "Cs3Na3MgI8", "space_group": "R-3m", "property": "relaxed structure and formation energy", "method": {"name": "r²SCAN+rVV10", "program": "our DFT code"}, "notes": ["A learned potential took the relaxation's first steps, and DFT finished it. No distortion of lower symmetry was looked for, except any that an order of spins or orbitals brings, so the crystal may be unstable against one.", "The values with spin–orbit coupling rest on a further run, with no atom moved. All the others leave it out. In our tests on six compounds, our DFT code and VASP differed by 0.01 eV per atom on average in the coupling's effect on the formation energy.", "The hull is built from a list of measured and predicted phases of these elements, in the same method. Most of those were relaxed by a learned potential and then loosely by DFT, which in a few left the potential's cell as it was.", "A label such as I1 counts that element's sites, in the structure's order.", "The formation energy is relative to bcc Cs, bcc Na, hcp Mg and solid I₂.", "Our list of phases has no other structure of this formula, so none was compared.", "The gap of a halide in r²SCAN+rVV10 is typically 25 to 35% too narrow, by our tests.", "With spin–orbit coupling a gap in r²SCAN+rVV10 is usually too narrow, so it needn't be nearer the real one than the gap without."], "structure": {"cell": {"a": 9.284, "c": 26.378}, "sites": [["Cs", "9d", 0.5, 0, 0.5], ["Na", "9e", 0.5, 0, 0], ["Mg", "3a", 0, 0, 0], ["I", "6c", 0, 0, 0.2668], ["I", "18h", 0.1546, 0.8454, 0.0628]], "relaxed_in": "r²SCAN+rVV10", "before_relaxation": {"source": "a calculated one from the Alexandria database", "space_group": "R-3m", "cell": {"a": 9.565, "c": 26.602}, "sites": [["Cs", "9d", 0.5, 0, 0.5], ["Na", "9e", 0.5, 0, 0], ["Mg", "3a", 0, 0, 0], ["I", "6c", 0, 0, 0.2664], ["I", "18h", 0.1516, 0.8484, 0.0626]]}}, "values": {"formation_energy_eV_per_atom": -1.5, "energy_above_hull_meV_per_atom": 62, "cohesive_energy_eV_per_atom": 2.78, "band_gap_eV": 3.79, "gap_is_direct": true, "least_direct_gap_eV": 3.79, "density_g_per_cm3": 3.81, "volume_Å3_per_atom": 43.75, "magnetic_order": "none", "formation_energy_with_spin_orbit_eV_per_atom": -1.485, "band_gap_with_spin_orbit_eV": 3.47, "least_direct_gap_with_spin_orbit_eV": 3.47, "dimensions_of_bonding": 3, "is_polar": false, "nearest_neighbours_Å": {"Mg–I": 2.99, "Na–I": 3.2, "Cs–I": 3.76}, "neighbours": {"Cs": "6 I (2 at 3.76 and 4 at 3.77 Å)", "Na": "6 I (2 at 3.20 and 4 at 3.24 Å) [NaI₆ octahedron, angles 80 to 100°]", "Mg": "6 I at 2.99 Å [MgI₆ octahedron]", "I1": "3 Na at 3.20 Å and 3 Cs at 3.76 Å", "I2": "1 Mg at 2.99 Å, 2 Na at 3.24 Å and 2 Cs at 3.77 Å"}, "lowest_mixture_of_other_formulas": [{"formula": "NaI", "space_group": "Fm-3m", "share_of_atoms": 0.4, "formation_energy_eV_per_atom": -1.472, "structure_is_from": "the Materials Project"}, {"formula": "CsMgI3", "space_group": "P6_3/mmc", "share_of_atoms": 0.333, "formation_energy_eV_per_atom": -1.478, "structure_is_from": "the Materials Project"}, {"formula": "CsI", "space_group": "Pm-3m", "share_of_atoms": 0.267, "formation_energy_eV_per_atom": -1.802, "structure_is_from": "the Materials Project"}], "energy_above_that_mixture_meV_per_atom": 62}, "notes_on_the_results": {"notes": ["Through its 6 I, Na shares edges with 4 Na and 2 Mg. Through its 6 I, Mg shares edges with 6 Na. That count leaves out Cs.", "No moments survive from a start with parallel spins.", "The band gap is direct, at Γ."], "on_the_method": {"known_error": "On compounds with a large volume per atom in our tests, it missed measured formation enthalpies by 0.06 eV per atom and volumes by 1.7% on average. Its competing phases and elements may have used any of our builds. Put on one zero, their energies agreed within 0.13 meV per atom in nine of ten, but about one magnetic run in fifty ended in another state."}}, "run_times": {"relaxation_and_ground_state": ["The learned potential PET-MAD, first guess at the structure, which DFT may not use (15 atoms): 18 s on 4 vCPUs (AMD EPYC).", "Our DFT code, r²SCAN+rVV10 single point, 2 runs (15 atoms, 16 k-points): 17 s and 48 s (spin-polarised) on 4 vCPUs (Intel Xeon).", "Our DFT code, r²SCAN+rVV10 relaxation, 2 runs (15 atoms): 13 s (4×4×4 k-mesh, 2 steps) and 20 s (16 k-points, 5 steps) on 16 vCPUs (Intel Xeon).", "Our DFT code, r²SCAN+rVV10 single point with band energies (15 atoms, 16 k-points, bands at 26 k-points): 18 s on 16 vCPUs (Intel Xeon).", "Our DFT code, r²SCAN+rVV10 single point with band energies (15 atoms, 16 k-points, bands at 3 k-points): 22 s on 4 vCPUs (Intel Xeon).", "Our DFT code, r²SCAN+rVV10+SOC single point with band energies, 2 runs (15 atoms, 16 k-points): 16 s (with a search for the band edges over many further k-points) and 17 s (bands at 8 k-points) on 16 vCPUs (Intel Xeon).", "Together these used 29 vCPU-minutes."]}}